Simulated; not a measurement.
{"material": "amorphous SiO₂/largely crystalline HfO₂ with an oxide layer of 75% Po and 25% Ga", "family": "dipole layers between amorphous silica and largely crystalline hafnia", "design": {"dopant": "Po", "codopant": "Ga", "share": 25}, "added_cations_1e14_per_cm2": {"Ga": 1.81, "Po": 5.44}, "method": "Learned potentials made this structure. NEP89 quenched the two films, and PET-MAD relaxed them, and then, with every mass set to 25 u, melted the middle of the stack at 5000 K, held it at 3200 K for 4.5 ps, cooled it to 1400 K in 9 ps and then to 100 K, and relaxed it. r²SCAN at 500 eV (PAW, Γ point, dipole correction) then relaxed it for up to 12 steps, towards 0.12 eV/Å. Atoms tagged 0 stayed where the potentials put them, and those tagged 2 moved as one body. The undoped stacks' and crystalline oxides' values were calculated beforehand in the DFT code, with the same PAW files. A threshold shift is the vacuum step of a blank, which is the same stack with a layer of HfO₂, less this stack's.", "check_against_measurements": "This method missed its check: for six elements, differences between mean shifts were 0.32 V off, where 0.25 was allowed and predicting no change gives 0.44. That supports a large change's direction, and not its size. The other quantities are unchecked. No measured shift was compared for Ga. No measured shift was compared for Po.", "limits": "There is no silicon channel, gate metal or fixed charge, and the layer was put at the interface by hand. The potentials have no explicit long-range electrostatics. PET-MAD's energies favour large dipoles more than r²SCAN's do, so it probably exaggerates differences between layers. The slab's free faces can set its gap. The melt's height is fixed by an assumed volume for each oxide, which the added thickness mostly repeats.", "note": "This is one small glass. Its step scatters from glass to glass by 0.6 to 1.2 V, depending on the layer, so only the mean of many is a prediction. A state's shares are as the DFT code divides it among the atoms, and another division would give other shares.", "zero_of_the_shifts": "The blank only adds HfO₂ to HfO₂, which should shift nothing, yet its vacuum step lies 0.26 ± 0.05 V from that of the stack with no layer, for an unknown cause. So the zero of these shifts is unsure by about that much, and those from the blank were mostly more negative than the measured ones.", "threshold_shift_of_all_cells_V": {"mean": -0.705, "standard_error": 0.066, "cells": 123, "mean_from_the_stack_with_no_layer": -0.446}, "r2SCAN": {"vacuum_step_hafnia_less_silica_eV": -1.512, "slab_gap_eV": 2.849, "highest_filled_state_shares": {"O": 0.9, "Si": 0.01, "Hf": 0.01, "Po": 0.08, "Ga": 0.01}, "lowest_empty_state_shares": {"O": 0.44, "Si": 0.01, "Hf": 0.03, "Po": 0.52, "Ga": 0.0}, "threshold_shift_V": -0.132, "largest_force_left_eV_per_angstrom": 0.12, "dopants": {"Ga": {"effective_coordination_number": 3.96, "oxygen_bond_angstrom": 1.813, "share_of_its_oxygens_on_Si": 0.75, "share_of_its_oxygens_on_Hf": 0.38}, "Po": {"effective_coordination_number": 3.88, "oxygen_bond_angstrom": 2.103, "share_of_its_oxygens_on_Si": 0.23, "share_of_its_oxygens_on_Hf": 0.68}}, "Si_O_Si_bridges": 42, "oxygens_on_one_Si": 12, "O_O_bonds": 0}, "structure_from_the_learned_potentials": {"cell_angstrom": [10.5, 10.5, 30.0], "elements": "O O O O O O Si Si Si O O O Si O Si Si Si Si O O O O O Si O O O Si O O Si O O O Si O O O Si O O Si O O O O O Si Si O Si O O O O O Si O O Si O Si O Si Si Si O O Si O O O O Hf Hf O Hf Hf O O Hf O O O Hf O O O O O O O Hf O Hf O O O O O Hf Hf O O O Hf Hf Hf O Hf O Hf O O O Hf O Hf O O O O O Hf O O O O O Hf O O Hf O Hf O O O Hf O O Hf Hf O O Po O O O O O O O O Po Po Ga O O O Po O Po Po O O Ga", "tags": "11001100000011010001100001110101101101101100000100001011100001010101011112222112122221212122212121222122211211112112121221211112221211111111221211111111111111111111111", "positions_angstrom": [[2.561, 7.249, 13.137], [3.303, 5.363, 10.967], [2.245, 6.961, 6.243], [9.739, 0.756, 5.456], [0.742, 1.386, 11.362], [7.448, 9.963, 10.198], [4.377, 3.445, 7.024], [8.325, 4.834, 6.805], [2.793, 5.748, 7.171], [3.972, 4.904, 6.392], [1.731, 2.239, 9.094], [9.006, 8.667, 5.784], [3.214, 4.305, 12.204], [1.803, 9.574, 12.156], [6.05, 4.673, 9.032], [7.982, 9.582, 11.721], [5.438, 9.182, 6.861], [8.047, 7.608, 6.581], [8.058, 1.578, 7.227], [2.107, 4.556, 13.33], [3.533, 7.9, 10.706], [2.16, 9.079, 7.994], [0.265, 2.458, 7.033], [9.608, 6.411, 8.816], [4.755, 3.789, 8.585], [6.811, 3.91, 10.242], [4.337, 9.085, 12.855], [0.515, 10.287, 11.46], [3.973, 8.956, 6.185], [7.171, 5.383, 12.5], [6.451, 1.424, 7.105], [5.013, 0.127, 10.804], [8.992, 3.68, 11.626], [10.213, 9.863, 7.663], [10.065, 4.867, 11.336], [10.255, 5.714, 12.664], [1.187, 9.284, 5.586], [5.506, 6.082, 9.677], [1.607, 2.74, 15.954], [9.506, 5.06, 7.917], [9.428, 5.959, 10.32], [2.997, 8.415, 12.183], [5.422, 9.258, 8.504], [1.712, 4.614, 7.643], [3.032, 2.526, 6.911], [6.487, 8.022, 6.454], [5.645, 2.652, 6.393], [3.934, 6.478, 9.993], [9.346, 2.083, 6.367], [3.34, 6.514, 8.484], [2.411, 8.58, 6.458], [6.914, 4.845, 7.652], [7.96, 8.011, 12.05], [8.411, 7.38, 8.19], [0.431, 9.545, 10.05], [9.484, 10.168, 12.077], [1.547, 2.609, 10.657], [0.404, 7.352, 8.587], [8.251, 6.157, 5.868], [1.647, 2.975, 7.665], [6.047, 0.08, 6.301], [5.235, 10.329, 12.378], [5.942, 1.275, 8.638], [7.398, 3.989, 11.745], [10.173, 9.781, 6.042], [5.992, 10.394, 9.533], [8.738, 3.546, 5.883], [2.912, 2.854, 11.47], [0.667, 8.96, 8.607], [4.662, 4.189, 12.894], [0.333, 6.974, 14.945], [4.621, 0.999, 13.323], [4.458, 5.969, 17.705], [2.112, 4.447, 23.011], [9.109, 4.44, 23.017], [0.36, 0.305, 22.72], [0.365, 7.03, 24.113], [7.563, 8.416, 20.3], [7.276, 9.568, 18.565], [7.363, 5.556, 22.733], [7.626, 10.105, 16.582], [7.363, 0.307, 22.726], [5.614, 5.886, 24.544], [0.344, 3.027, 22.529], [3.861, 1.777, 24.112], [9.206, 1.861, 20.125], [2.11, 0.637, 24.53], [2.058, 7.197, 19.861], [5.609, 3.075, 24.497], [2.023, 9.507, 20.926], [2.12, 8.33, 24.476], [3.879, 8.279, 22.524], [0.356, 1.778, 24.112], [9.625, 6.355, 17.484], [3.87, 7.032, 24.112], [5.661, 4.116, 20.952], [9.116, 8.327, 24.49], [7.003, 2.714, 12.7], [2.116, 5.89, 24.536], [2.104, 3.077, 24.479], [5.615, 9.692, 23.008], [0.414, 8.391, 20.274], [9.112, 0.632, 24.537], [3.864, 0.307, 22.718], [5.62, 8.328, 24.487], [7.531, 2.79, 20.46], [4.086, 0.589, 15.407], [5.615, 4.441, 23.02], [7.372, 4.095, 18.82], [3.777, 2.634, 20.457], [8.562, 0.95, 15.434], [3.679, 8.321, 20.37], [5.606, 0.632, 24.535], [0.187, 4.398, 18.934], [4.26, 8.85, 18.391], [7.359, 1.778, 24.119], [5.878, 1.693, 20.156], [9.111, 9.691, 23.01], [9.37, 7.061, 20.311], [9.118, 5.885, 24.541], [3.869, 3.028, 22.531], [7.144, 6.684, 19.234], [3.867, 5.554, 22.728], [0.038, 7.807, 16.659], [9.132, 9.505, 20.886], [9.016, 4.314, 20.926], [0.242, 3.172, 15.167], [9.102, 3.075, 24.495], [7.357, 3.025, 22.534], [2.113, 9.696, 23.004], [3.769, 0.566, 19.87], [0.361, 5.553, 22.727], [5.503, 0.198, 18.867], [5.531, 2.233, 15.258], [0.297, 3.081, 20.393], [2.648, 1.903, 15.055], [1.818, 1.924, 19.688], [4.138, 3.802, 18.883], [8.979, 5.527, 19.121], [4.725, 6.69, 20.498], [0.359, 8.278, 22.527], [7.367, 7.032, 24.119], [5.572, 5.404, 19.395], [7.369, 8.276, 22.529], [1.096, 1.735, 17.139], [6.386, 3.267, 16.805], [0.773, 4.044, 10.668], [5.737, 9.866, 16.052], [8.874, 8.734, 16.057], [0.35, 9.022, 18.377], [6.83, 10.238, 12.701], [7.966, 3.74, 15.565], [2.94, 9.516, 15.888], [4.069, 1.069, 17.429], [4.128, 7.896, 16.507], [2.175, 0.415, 18.331], [5.356, 2.689, 13.465], [2.22, 7.071, 16.958], [6.317, 7.16, 14.707], [2.195, 3.979, 20.95], [9.04, 2.488, 14.298], [5.708, 9.364, 20.703], [2.444, 5.279, 18.188], [7.978, 6.807, 13.784], [6.876, 1.466, 17.62], [2.326, 4.106, 16.486], [1.25, 6.117, 13.672]]}, "structure_after_r2SCAN": {"cell_angstrom": [10.5, 10.5, 30.0], "elements": "O O O O O O Si Si Si O O O Si O Si Si Si Si O O O O O Si O O O Si O O Si O O O Si O O O Si O O Si O O O O O Si Si O Si O O O O O Si O O Si O Si O Si Si Si O O Si O O O O Hf Hf O Hf Hf O O Hf O O O Hf O O O O O O O Hf O Hf O O O O O Hf Hf O O O Hf Hf Hf O Hf O Hf O O O Hf O Hf O O O O O Hf O O O O O Hf O O Hf O Hf O O O Hf O O Hf Hf O O Po O O O O O O O O Po Po Ga O O O Po O Po Po O O Ga", "tags": "11001100000011010001100001110101101101101100000100001011100001010101011112222112122221212122212121222122211211112112121221211112221211111111221211111111111111111111111", "positions_angstrom": [[2.675, 7.225, 13.179], [3.257, 5.364, 10.936], [2.245, 6.961, 6.243], [9.739, 0.756, 5.456], [0.789, 1.355, 11.386], [7.454, 9.984, 10.18], [4.377, 3.445, 7.024], [8.325, 4.834, 6.805], [2.793, 5.748, 7.171], [3.972, 4.904, 6.392], [1.731, 2.239, 9.094], [9.006, 8.667, 5.784], [3.235, 4.298, 12.164], [1.785, 9.507, 12.184], [6.05, 4.673, 9.032], [7.985, 9.6, 11.695], [5.438, 9.182, 6.861], [8.047, 7.608, 6.581], [8.058, 1.578, 7.227], [2.16, 4.53, 13.327], [3.554, 7.896, 10.719], [2.16, 9.079, 7.994], [0.265, 2.458, 7.033], [9.608, 6.411, 8.816], [4.755, 3.789, 8.585], [6.825, 3.927, 10.245], [4.349, 9.118, 12.867], [0.528, 10.26, 11.47], [3.973, 8.956, 6.185], [7.197, 5.398, 12.541], [6.451, 1.424, 7.105], [5.015, 0.129, 10.797], [8.996, 3.704, 11.638], [10.213, 9.863, 7.663], [10.089, 4.866, 11.34], [10.312, 5.698, 12.675], [1.187, 9.284, 5.586], [5.503, 6.074, 9.696], [1.631, 2.766, 16.017], [9.506, 5.06, 7.917], [9.458, 5.962, 10.326], [3.031, 8.402, 12.198], [5.422, 9.258, 8.504], [1.712, 4.614, 7.643], [3.032, 2.526, 6.911], [6.487, 8.022, 6.454], [5.645, 2.652, 6.393], [3.933, 6.477, 9.987], [9.346, 2.083, 6.367], [3.34, 6.514, 8.484], [2.411, 8.58, 6.458], [6.914, 4.845, 7.652], [7.954, 8.02, 12.009], [8.411, 7.38, 8.19], [0.446, 9.54, 10.054], [9.49, 10.161, 12.068], [1.565, 2.585, 10.659], [0.404, 7.352, 8.587], [8.251, 6.157, 5.868], [1.647, 2.975, 7.665], [6.047, 0.08, 6.301], [5.249, 10.353, 12.369], [5.942, 1.275, 8.638], [7.402, 4.009, 11.75], [10.173, 9.781, 6.042], [5.991, 10.397, 9.521], [8.738, 3.546, 5.883], [2.942, 2.839, 11.448], [0.667, 8.96, 8.607], [4.71, 4.212, 12.8], [0.455, 7.053, 14.895], [4.645, 1.031, 13.311], [4.648, 6.069, 17.648], [2.307, 4.535, 22.945], [9.304, 4.529, 22.952], [0.555, 0.394, 22.654], [0.56, 7.118, 24.047], [7.744, 8.502, 20.229], [7.412, 9.61, 18.483], [7.558, 5.644, 22.667], [7.698, 10.138, 16.474], [7.558, 0.395, 22.661], [5.809, 5.975, 24.478], [0.539, 3.115, 22.463], [4.056, 1.866, 24.046], [9.403, 1.979, 20.042], [2.305, 0.726, 24.464], [2.214, 7.228, 19.837], [5.804, 3.163, 24.431], [2.204, 9.588, 20.84], [2.315, 8.418, 24.41], [4.074, 8.368, 22.458], [0.551, 1.867, 24.046], [9.818, 6.462, 17.442], [4.065, 7.121, 24.046], [5.857, 4.194, 20.88], [9.31, 8.416, 24.424], [7.027, 2.735, 12.713], [2.311, 5.979, 24.47], [2.298, 3.165, 24.413], [5.81, 9.78, 22.942], [0.587, 8.462, 20.232], [9.306, 0.72, 24.471], [4.059, 0.395, 22.652], [5.815, 8.417, 24.421], [7.715, 2.891, 20.396], [4.116, 0.619, 15.398], [5.81, 4.53, 22.954], [7.543, 4.167, 18.722], [3.99, 2.704, 20.403], [8.591, 0.969, 15.259], [3.856, 8.364, 20.332], [5.801, 0.72, 24.469], [0.441, 4.548, 18.887], [4.371, 8.913, 18.356], [7.554, 1.867, 24.054], [6.094, 1.776, 20.052], [9.306, 9.78, 22.944], [9.545, 7.142, 20.245], [9.313, 5.973, 24.475], [4.064, 3.116, 22.465], [7.326, 6.759, 19.188], [4.062, 5.642, 22.662], [0.219, 7.912, 16.595], [9.317, 9.59, 20.808], [9.215, 4.418, 20.842], [0.256, 3.175, 15.232], [9.297, 3.164, 24.429], [7.552, 3.113, 22.468], [2.308, 9.784, 22.938], [3.959, 0.658, 19.85], [0.556, 5.641, 22.661], [5.647, 0.251, 18.808], [5.525, 2.316, 15.251], [0.487, 3.178, 20.347], [2.672, 1.935, 15.103], [2.004, 2.012, 19.674], [4.346, 3.842, 18.803], [9.133, 5.623, 19.048], [4.884, 6.731, 20.431], [0.554, 8.366, 22.461], [7.562, 7.12, 24.053], [5.746, 5.485, 19.302], [7.564, 8.365, 22.463], [1.16, 1.73, 17.194], [6.409, 3.265, 16.803], [0.781, 4.01, 10.693], [5.791, 9.892, 15.998], [9.03, 8.824, 16.03], [0.583, 9.132, 18.338], [6.842, 10.254, 12.684], [7.977, 3.779, 15.588], [2.956, 9.571, 15.958], [4.189, 1.126, 17.398], [4.18, 7.916, 16.493], [2.31, 0.457, 18.346], [5.368, 2.726, 13.453], [2.311, 7.083, 16.988], [6.414, 7.266, 14.715], [2.408, 4.115, 20.851], [9.072, 2.6, 14.303], [5.879, 9.427, 20.642], [2.539, 5.306, 18.266], [8.014, 6.862, 13.73], [6.989, 1.484, 17.527], [2.323, 4.134, 16.576], [1.326, 6.108, 13.655]]}, "run_times": ["melt and quench of 2 cells with the learned potential PET-MAD, 64 runs (167 atoms): 2,151 to 11,276 s each on 4 vCPUs (AMD EPYC, Intel Xeon).", "r²SCAN relaxation, 127 runs (167 atoms): 520 to 3,984 s each on 16 vCPUs (AMD EPYC, Intel Xeon).", "HSE06 single point, 4 runs (167 atoms): 663 to 1,108 s each on 16 vCPUs (AMD EPYC, Intel Xeon)."]}